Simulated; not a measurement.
{"step": "H2* + Cl* → HCl* + H*", "face": "Co(0001)", "about": "Part of a network of reactions for the thermal atomic layer deposition of Co on itself. The slab was cut from the crystal at rev-vdW-DF2's lattice (a = 2.478, c = 4.003 Å), and is 6.0 Å thick, with its lowest 50% of atoms held. It's a magnet in rev-vdW-DF2, with up to 1.7 μB on an atom, and the learned potentials that proposed its structures take no spin. In rev-vdW-DF2's tests of this slab with Cl, CO and an adatom, a finer k-mesh than the energies' moved an energy of adsorption by up to 0.02 eV (1.2%), a wider cell (where the site was the same) by 0.01 eV (0.7%), and more held layers by 0.02 eV (0.9%), where the percentages are of those energies' mean size. r²SCAN+rVV10 makes the clean slab a stronger magnet than rev-vdW-DF2 does (1.80 μB an atom against 1.67), and can stand apart on it: counted from CH₄ and H₂, it puts a C atom 0.67 eV higher, against at most 0.13 on the pure metals without spin.", "method": "Plane-wave PAW DFT in our DFT code. rev-vdW-DF2 made the structures and vibrations, from starts that learned potentials proposed, and r²SCAN+rVV10, optB88-vdW and RPBE are single points on those structures. optB88-vdW is close kin to rev-vdW-DF2, so their agreement shows little, and RPBE has no dispersion, so it binds large fragments too weakly. A star marks what is adsorbed. Each fragment is alone in its cell on a clean face, where a film that grows is crowded and rough. Energies are electronic, with no zero-point energy unless they say so. The slab is Co64, with its lowest 32 atoms held, in a cell of 0.85 nm² by 22.5 Å, with a dipole correction. Its k-mesh is 2×2 shifted for structures and 3×3 shifted for energies, which are extrapolated from a Gaussian smearing of 0.2 eV. Each energy had a search for lower electronic states. rev-vdW-DF2's also tested for a magnet, and the other methods have spin only where it found one. Reactants and products are each at their lowest found, and apart, from runs that aren't among those timed here. For a metal complex that any cycle doses, a whole silane, H2, O2, O3 and N2O, that is only among the forms in which it lands from the gas.", "search": "The learned potential PET-MAD began 36 scans and 80 guesses with the bonds half made, and refined the lowest.", "known_errors": ["Against 9 binding energies of H, O and small molecules on Ru, Rh and Ir, derived from measurements, the mean absolute error was 0.33 eV (29% of the mean size) in rev-vdW-DF2, 0.49 (43%) in r²SCAN+rVV10, 0.33 (29%) in optB88-vdW and 0.29 (25%) in RPBE. In rev-vdW-DF2, all of them were too strong. RPBE's error is mostly that of NH₃ and two alkanes, which it binds too weakly or not at all. In rev-vdW-DF2, 7 differences between them of over 0.2 eV (0.61 on average) were 25% off, and 100% had the right sign. So rev-vdW-DF2 missed our pass mark (0.2 eV and 25%, with differences under 50% off and 85% right in sign). Trends between faces are barely tested. No measured case had a halogen, a precursor or a large ligand, or was on Mo or a compound.", "A random 162 steps were searched again on PET-MAD alone, about three times as hard and from another seed. In rev-vdW-DF2 its top was over 0.1 eV lower (about 14% of a typical barrier) in 24, and that much higher in 11. Only 10 of the lower ones were converged saddles that lead to the products, and those were at most 0.5 eV lower.", "As a test of the program alone, VASP made r²SCAN+rVV10 single points on the same structures for 1099 steps of smaller fragments without spin. Its barriers differed from our DFT code's by a mean 0.004 eV (0.6% of their mean size), and by at most 0.03."], "outcome": "Its barrier is unknown, which doesn't show that the step is slow. The search with the potential found no path from these reactants to these products.", "reaction_energy_eV": {"rev-vdW-DF2": 1.03, "r²SCAN+rVV10": 1.16, "optB88-vdW": 0.99, "RPBE": 0.8, "range": "0.36 eV, 36% of their mean size (0.17 eV without RPBE)", "signs": "agree"}, "run_times": ["a search for a fragment's poses with the learned potential PET-MAD (66 atoms): 395 s on 16 vCPUs (Intel Xeon).", "a search for a step's saddles with the learned potential PET-MAD (67 atoms): 876 s on 16 vCPUs (Intel Xeon)."]}